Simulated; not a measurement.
{"formula": "Tl2HgSiF6", "space_group": "C2/m", "property": "refractive index and optical absorption", "method": {"name": "r²SCAN by independent particles, moved to HSE06's gap, without excitons, local fields, phonons or spin–orbit coupling", "program": "dft", "known_error": "In our tests on 54 crystals with direct gaps over 1.2 eV, it missed the refractive index measured below the gap by 3% on average, while Abbe numbers were about a quarter too high, and absorption near the edge was often only half the measured."}, "notes": ["The onsets share the error of HSE06's gap. In our tests on ten halides of Tl or Pb, HSE06 without spin–orbit coupling missed the measured gap by 0.3 eV on average, either way.", "In our tests on five halides of Tl or Pb, HSE06's gap with the coupling was 0.4 to 1.0 eV narrower than the measured one.", "Coordinates of k are in the reciprocal axes of the conventional cell.", "The remaining notes are on the crystal's structure and ground state.", "Without spin–orbit coupling, the gap in r²SCAN of a halide of Tl or Pb is typically about 10% too narrow.", "With spin–orbit coupling a gap in r²SCAN is usually too narrow, so it needn't be nearer the real one than the gap without."], "caution": "Some of these results are doubtful; see the notes after them.", "structure": {"cell": {"a": 10.162, "b": 5.511, "c": 7.12, "beta": 114.86}, "sites": [["Tl", "4i", 0.2499, 0, 0.7626], ["Hg", "2a", 0, 0, 0], ["Si", "2d", 0, 0.5, 0.5], ["F", "4i", 0.3697, 0, 0.2539], ["F", "8j", 0.0917, 0.2818, 0.4352]], "relaxed_in": "r²SCAN", "starting_structure": "a calculated one from the Alexandria database"}, "values": {"refractive_index_at_long_wavelengths": 1.89, "electronic_permittivity": 3.56, "refractive_index_at_589_nm": 1.96, "refractive_index_at_589_nm_by_polarisation": {"perpendicular to the ab plane": 1.85, "along b": 1.98, "along a": 2.04}, "birefringence_at_long_wavelengths": 0.147, "birefringence_at_589_nm": 0.198, "abbe_number": 16, "onset_of_direct_absorption_at_1_per_μm_eV": 4.3, "onset_above_band_gap_eV": 0.97, "onset_of_direct_absorption_at_10_per_μm_eV": 4.34, "direct_absorption_at_589_nm_per_μm": 0, "efficiency_of_an_ideal_solar_cell_0.5_μm_thick_by_direct_absorption_percent": 0.0}, "ground_state": {"method": "r²SCAN", "program": "dft", "energy_above_hull_meV_per_atom": 35, "magnetic_order": "none"}, "notes_on_the_results": {"notes": ["Every transition is moved up by 0.30 eV, which makes the least direct gap 4.30 eV, as in HSE06. The band gap in HSE06 is 3.33 eV, and without phonons nothing is absorbed between the two.", "The transition across r²SCAN's least direct gap, at a point near k = (0.45, 0.22, 0.37), is allowed: its Kane energy 2|p|²/m is 2.45 eV, as a mean over polarisations.", "The polarisations' onsets lie close together: their spread, from where one reaches 1 per μm to where all do, is 0.06 eV.", "Up to 11 eV, the mean ε₂, smoothed by 0.1 eV, has peaks of 7.3 at 4.5 eV, 6.8 at 6.1 eV and 2.5 at 7.3 eV.", "Spin–orbit coupling, which is left out, narrows the least direct gap by 0.39 eV, and may move the onsets by as much. A solar cell's efficiency could be far from this one.", "The remaining notes are on the crystal's structure and ground state.", "The crystal's relaxation began in space group P-1 with 10 atoms in the primitive cell, and ended within 0.03 Å of the higher symmetry of space group C2/m."]}, "run_times": {"this_property": ["HSE06 single point with band energies (10 atoms, 32 k-points, bands at 5 k-points): 11 s on 16 vCPUs (Intel Xeon).", "r²SCAN single point with independent-particle optics, 2 runs (10 atoms, 100 k-points): 18 s (1 k-point for the optics, 20 empty bands) and 9.8 min (37 empty bands, k·p interpolation between the k-points) on 4 vCPUs (Intel Xeon).", "Together these used 44 vCPU-minutes."]}}